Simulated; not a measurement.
{"formula": "K4CeAc3S8", "space_group": "R-3m", "property": "magnetic ordering temperature, exchange couplings and magnons", "method": {"name": "r²SCAN+rVV10 fit to collinear orders' energies, with a classical Monte Carlo", "program": "The DFT code and UppASD 6.0.2", "known_error": "Our tests had too few crystals with such spins to give its error."}, "notes": ["These values belong to the calculated collinear order, which may well not be the real one, and another order would have others.", "The couplings are from the energies of collinear orders, with the relaxed crystal held. 6 runs were made, in cells of up to 32 atoms. The k-meshes have 12 to 16 points.", "The Curie–Weiss temperature is much rougher than an ordering temperature, and can have the wrong sign where couplings compete.", "With the same couplings, quantum spins S would have mean-field and Curie–Weiss temperatures (S + 1)/S times as large as these classical ones.", "The remaining notes are on the crystal's structure and ground state.", "r²SCAN leaves the 4f electron of trivalent Ce at the Fermi level, which can make an insulator a metal. A partly filled 4f shell has several states in r²SCAN, and a calculation can end in one that is up to 0.1 eV per atom above the lowest.", "r²SCAN+rVV10 can choose the wrong magnetic order, or give one to a crystal that really has none."], "caution": "Some of these results are doubtful; see the notes after them.", "values": {"curie_temperature_K": null}, "structure": {"cell": {"a": 8.728, "c": 21.837}, "sites": [["K", "3a", 0, 0, 0], ["K", "9e", 0.5, 0, 0], ["Ce", "3b", 0, 0, 0.5], ["Ac", "9d", 0.5, 0, 0.5], ["S", "6c", 0, 0, 0.24], ["S", "18h", 0.1622, 0.8378, 0.5716]], "relaxed_in": "r²SCAN+rVV10", "starting_structure": "a calculated one from the Alexandria database"}, "ground_state": {"method": "r²SCAN+rVV10", "program": "dft", "energy_above_hull_meV_per_atom": 5, "magnetic_order": "ferromagnetic", "kind_of_order_is_decided_in_this_method": false}, "notes_on_the_results": {"notes": ["Because of the f moments of Ce, none of the figures below is given as a value.", "They are fitted to E = −Σ J e·e over pairs of unit vectors, so a positive J favours parallel spins. There are 2 couplings, out to 8.9 Å, which take in those of longer bonds. The fit misses the energies by 0.00 meV per spin, where those energies span 0.05 meV per spin. The spins are Ce 1.0 μB, by the orders' net moments. Spin–orbit coupling is left out, and the functional describes the f moments of Ce badly, so what follows may be far from the truth.", "The chief couplings in meV, each with the first atom's number of such neighbours: Ce–Ce −0.01 (6 at 8.73 Å), 0.00 (6 at 8.85 Å).", "All of one atom's couplings add up to: Ce −0.07 meV.", "Cooled in UppASD, the model ends in a spiral or canted state, 0.05 meV per spin below this order. In that state the Ce–Ce pairs at 8.73 Å that are parallel in this order have a mean cosine of −0.50, and the Ce–Ce pairs at 8.85 Å that are parallel in this order have a mean cosine of −0.04.", "In a classical Monte Carlo (UppASD) the cooled state orders at 0.04 K, against 0.12 K in mean field. That state isn't the collinear order that was calculated. In one direction the order has next to no stiffness, so the Monte Carlo's figure depends much on the shape of the sample that was simulated, and isn't given as a value. The Curie–Weiss temperature is −0.26 K for these classical spins.", "The remaining notes are on the crystal's structure and ground state.", "The magnetic order is undecided, since the lowest states are too close to rank with confidence. The spins lie 8.7 Å or more apart and hardly couple, so they would be paramagnetic at all but the lowest temperatures.", "Beside the open 4f shell of trivalent Ce, the gap in r²SCAN+rVV10 usually opens at the 4f levels, and one of this size was typically a third of HSE06's in our tests."]}, "run_times": {"this_property": ["r²SCAN+rVV10 single point, 6 runs (32 atoms, spin-polarised): from 26 s (12 k-points) to 82 s (15 k-points) on 16 vCPUs, summing to 6.4 min.", "UppASD, classical Heisenberg Monte Carlo temperature scan with the model's ground state (1 spin and 6 couplings per cell, supercells of some thousands of spins): 31 s on 16 vCPUs (AMD EPYC).", "Together these used 1.8 vCPU-hours."]}}